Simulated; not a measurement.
{"formula": "La6ZnIn", "space_group": "I4/mmm", "property": "plasma frequency and Fermi velocity", "method": {"name": "r²SCAN", "program": "The DFT code and BoltzTraP2 26.3.1", "known_error": "In our tests on 28 metals, its plasma frequencies missed the measured ones by 13% in the median and were mostly too high, most of all in the magnets Fe and FeSn, at 1.7 and 2.6 times the measured."}, "notes": ["BoltzTraP2 interpolated the bands from 676 irreducible k-points. The sums over the Fermi surface are at 300 K, without spin–orbit coupling. The plasma frequency is Drude's, unscreened. All electrons are taken to have one mean free path λ, which isn't calculated. Correlations that make electrons heavier are left out.", "These are the figures of the magnetic order that is given, and can change much with that order.", "The remaining notes are on the crystal's structure and ground state.", "r²SCAN can give a metal moments that are too large, or that the real one lacks, and can choose the wrong order."], "values": {"plasma_frequency_eV": 2.62, "rms_fermi_velocity_1e5_m_per_s": 3.47, "resistivity_times_mean_free_path_1e-16_ohm_m2": 27.0, "lowest_plasma_frequency_eV": 1.34, "highest_plasma_frequency_eV": 3.06, "resistivity_times_mean_free_path_along_best_axis_1e-16_ohm_m2": 20.3, "resistivity_times_mean_free_path_along_worst_axis_1e-16_ohm_m2": 79.2}, "structure": {"cell": {"a": 5.566, "c": 17.611}, "sites": [["La", "4e", 0, 0, 0.2518], ["La", "8g", 0, 0.5, 0.1042], ["Zn", "2a", 0, 0, 0], ["In", "2b", 0, 0, 0.5]], "relaxed_in": "r²SCAN", "starting_structure": "a calculated one from the Alexandria database"}, "ground_state": {"method": "r²SCAN", "program": "dft", "energy_above_hull_meV_per_atom": 28, "magnetic_order": "antiferromagnetic"}, "notes_on_the_results": {"notes": ["The plasma frequency is 3.06 eV in the ab plane and 1.34 along c, with a root mean square of 2.62. On their own k-mesh, these sums have 0.74 states per eV and atom at the Fermi level.", "The resistivity times λ is 20.3 × 10⁻¹⁶ Ω m² in the ab plane and 79.2 along c, with a harmonic mean of 27.0."]}, "run_times": {"this_property": ["r²SCAN single point with band energies, 9 runs (16 atoms, 243 k-points, spin-polarised): from 44 s (bands at 26 k-points) to 3.1 min (bands at 676 k-points) on 16 vCPUs (AMD EPYC), summing to 17 min.", "BoltzTraP2, band interpolation and Boltzmann transport, 5 runs (16 atoms, 32 bands): from 5 s (26 irreducible k-points) to 9 s (676 irreducible k-points) on 4 vCPUs (AMD EPYC), summing to 31 s.", "Together these used 4.6 vCPU-hours."]}}